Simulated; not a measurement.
{"series": "the passivants of one O vacancy (at O134, a vacancy of O) in a stack of GeO₂ on Ge(001), by the passivant", "what_changes": "the passivant", "about": "These values are gathered from the members' own records, and the series may have further members that aren't given here. A pair of members is compared in the methods that have both. The methods disagree on it if two put it in opposite orders, each by more than any stated margin, and it's otherwise too close to tell if one is within that margin. Signs are counted likewise. A percentage is null where the mean size is within the margin. Agreement between methods doesn't show that they're right.", "quantities": [{"quantity": "the binding energy against the free atoms or radicals, in eV, with the Fermi level at mid-gap in Ge", "methods_and_checks": ["Plane-wave PAW DFT, with waves that fade out about a cutoff of 510 eV and end at 561, the one k-point (¼, ¼, ¼) and 0.01 eV of Gaussian smearing. The meta-GGA r²SCAN and the screened hybrid HSE06 each relaxed all the atoms, at a fixed lattice. The learned potential PET-MAD proposed the forms. Each defect is in its lowest held charge, and a group such as OH is whole unless a note says otherwise. A layer's band edges are calculated apart, in the same functional on a k-mesh, and lined up by the potential at its inner atoms. They are the bulk material's, and lack a thin layer's confinement, though a monolayer's are those of the lone sheet. A crystal's have r²SCAN's shift from spin–orbit coupling, which nothing else has, and a glass's lie in the tails of its bands. Against 10 measured activation energies of H₂'s reaction with dangling bonds and of the H's loss, with zero-point terms, HSE06 was 0.35 eV off on average (16% of their size). That missed our marks, but beat predicting no change between like cases. The others' mean misses were: HISS 0.36 eV (17%), r²SCAN 0.39 eV (18%). At the Si and Ge of a channel, its barriers counted from H₂ in the gas were on average 0.33 eV too low (21%), and its energies to free an H atom 0.48 eV too high (18%). Some of the measured barriers count from H₂ dissolved in the oxide, which could move that first error by 0.1 eV (6%) either way. Those are all in Si, SiGe, SiC or SiO₂, and no other material's, passivant's or step's energy was checked. r²SCAN's anharmonic X–H stretches were on average 2.6% from 12 measured ones, some of them on free surfaces. That failed our check, as it did no better between like cases than predicting no change. Against 10 measured levels of dangling bonds at Si and SiC under SiO₂, HSE06 was 0.58 eV off on average (28% of the gap). That failed our check, as it did no better between like cases than predicting no change. On Si its +1/0 levels were on average 0.31 eV too low (28%), and its 0/−1 levels 0.13 eV too high (12%). On SiC those of a C adatom over a second-layer C, which may not be the measured centre, were 2.01 eV too high (62%). Against 46 measured levels of main-group defects in bulk crystals, placed in the middle of such stacks' channels, HSE06 gave a value for 43, and was 0.13 eV off on average (7% of the gap). That missed our marks, but beat predicting no change between like cases. Against 24 measured levels of transition metals placed likewise, HSE06 was 0.18 eV off on average (13% of the gap). That passed our check. Against 9 measured levels in insulators, which are less surely assigned, HSE06 gave a value for 7, and was 0.54 eV off on average (8% of the insulator's calculated gap), mostly too low. That missed our marks, but beat predicting no change between like cases. Against 36 measured valence offsets at insulators, HSE06 was 0.73 eV off on average (36% of their size), mostly too low. That missed our marks, but beat predicting no change between like cases. HSE06's isotropic hyperfine couplings were a median of 22% from 9 measured ones. That missed our marks, but beat predicting no change between like cases. For GeO₂ on Ge(001), the HSE06 barrier for holes from Ge into amorphous GeO₂, as a mean over its interfaces, is 0.64 eV (16%) under the median of 3 laboratories' measurements, which span 0.9 eV. "], "members": [{"member": "2 H", "note": "In HSE06's charge +2 the passivant has left the vacancy's neighbours, and bonds only to O172 and O183. That charge's energies and levels are those of the open vacancy with the passivant beside it. In HSE06's charge +1 the passivant has left the vacancy's neighbours, and bonds only to O172 and O183. That charge's energies and levels are those of the open vacancy with the passivant beside it.", "HSE06": 4.37, "HISS": 4.4, "r²SCAN": 4.5}, {"member": "H", "note": "At mid-gap HSE06 has the charge 0 when bare, and +1 with the passivant. In HSE06's charge +1 the passivant has left the vacancy's neighbours, and bonds only to O135. That charge's energies and levels are those of the open vacancy with the passivant beside it. In HSE06's charge 0 the passivant has left the defect's own atoms, and bonds to Ge93. In HSE06's charge −1 the passivant has left the defect's own atoms, and bonds to Ge93. With the passivant: In HSE06 these atoms have left their sites in the clean stack, by up to 1.6 Å: in charge 0 and −1, Ge97 and O145. The energies and levels of such a charge include that rearrangement.", "HSE06": 2.11, "HISS": 2.08, "r²SCAN": 2.15}], "agreement": {"margin": 0.05, "all methods": {"on_each_member's_sign": {"agree": 2, "disagree": 0}, "on_each_pair's_order": {"agree": 1, "disagree": 0}}, "HISS against HSE06": {"on_each_member's_sign": {"agree": 2, "disagree": 0}, "on_each_pair's_order": {"agree": 1, "disagree": 0}, "mean_difference": 0.0, "mean_absolute_difference_as_percent_of_the_mean_size": 0.9, "mean_absolute_difference_in_changes_between_members_as_percent_of_their_mean_size": 2.7}, "r²SCAN against HSE06": {"on_each_member's_sign": {"agree": 2, "disagree": 0}, "on_each_pair's_order": {"agree": 1, "disagree": 0}, "mean_difference": 0.085, "mean_absolute_difference_as_percent_of_the_mean_size": 2.6, "mean_absolute_difference_in_changes_between_members_as_percent_of_their_mean_size": 4.0}}}, {"quantity": "the energy that passivation takes up, in eV, with atoms exchanged with their elements and the Fermi level at mid-gap in Ge", "methods_and_checks": ["Plane-wave PAW DFT, with waves that fade out about a cutoff of 510 eV and end at 561, the one k-point (¼, ¼, ¼) and 0.01 eV of Gaussian smearing. The meta-GGA r²SCAN and the screened hybrid HSE06 each relaxed all the atoms, at a fixed lattice. The learned potential PET-MAD proposed the forms. Each defect is in its lowest held charge, and a group such as OH is whole unless a note says otherwise. A layer's band edges are calculated apart, in the same functional on a k-mesh, and lined up by the potential at its inner atoms. They are the bulk material's, and lack a thin layer's confinement, though a monolayer's are those of the lone sheet. A crystal's have r²SCAN's shift from spin–orbit coupling, which nothing else has, and a glass's lie in the tails of its bands. Against 10 measured activation energies of H₂'s reaction with dangling bonds and of the H's loss, with zero-point terms, HSE06 was 0.35 eV off on average (16% of their size). That missed our marks, but beat predicting no change between like cases. The others' mean misses were: HISS 0.36 eV (17%), r²SCAN 0.39 eV (18%). At the Si and Ge of a channel, its barriers counted from H₂ in the gas were on average 0.33 eV too low (21%), and its energies to free an H atom 0.48 eV too high (18%). Some of the measured barriers count from H₂ dissolved in the oxide, which could move that first error by 0.1 eV (6%) either way. Those are all in Si, SiGe, SiC or SiO₂, and no other material's, passivant's or step's energy was checked. r²SCAN's anharmonic X–H stretches were on average 2.6% from 12 measured ones, some of them on free surfaces. That failed our check, as it did no better between like cases than predicting no change. Against 10 measured levels of dangling bonds at Si and SiC under SiO₂, HSE06 was 0.58 eV off on average (28% of the gap). That failed our check, as it did no better between like cases than predicting no change. On Si its +1/0 levels were on average 0.31 eV too low (28%), and its 0/−1 levels 0.13 eV too high (12%). On SiC those of a C adatom over a second-layer C, which may not be the measured centre, were 2.01 eV too high (62%). Against 46 measured levels of main-group defects in bulk crystals, placed in the middle of such stacks' channels, HSE06 gave a value for 43, and was 0.13 eV off on average (7% of the gap). That missed our marks, but beat predicting no change between like cases. Against 24 measured levels of transition metals placed likewise, HSE06 was 0.18 eV off on average (13% of the gap). That passed our check. Against 9 measured levels in insulators, which are less surely assigned, HSE06 gave a value for 7, and was 0.54 eV off on average (8% of the insulator's calculated gap), mostly too low. That missed our marks, but beat predicting no change between like cases. Against 36 measured valence offsets at insulators, HSE06 was 0.73 eV off on average (36% of their size), mostly too low. That missed our marks, but beat predicting no change between like cases. HSE06's isotropic hyperfine couplings were a median of 22% from 9 measured ones. That missed our marks, but beat predicting no change between like cases. For GeO₂ on Ge(001), the HSE06 barrier for holes from Ge into amorphous GeO₂, as a mean over its interfaces, is 0.64 eV (16%) under the median of 3 laboratories' measurements, which span 0.9 eV. "], "members": [{"member": "2 H", "note": "In HSE06's charge +2 the passivant has left the vacancy's neighbours, and bonds only to O172 and O183. That charge's energies and levels are those of the open vacancy with the passivant beside it. In HSE06's charge +1 the passivant has left the vacancy's neighbours, and bonds only to O172 and O183. That charge's energies and levels are those of the open vacancy with the passivant beside it.", "HSE06": 0.16, "HISS": 0.13, "r²SCAN": 0.17}, {"member": "H", "note": "At mid-gap HSE06 has the charge 0 when bare, and +1 with the passivant. In HSE06's charge +1 the passivant has left the vacancy's neighbours, and bonds only to O135. That charge's energies and levels are those of the open vacancy with the passivant beside it. In HSE06's charge 0 the passivant has left the defect's own atoms, and bonds to Ge93. In HSE06's charge −1 the passivant has left the defect's own atoms, and bonds to Ge93. With the passivant: In HSE06 these atoms have left their sites in the clean stack, by up to 1.6 Å: in charge 0 and −1, Ge97 and O145. The energies and levels of such a charge include that rearrangement.", "HSE06": 0.15, "HISS": 0.18, "r²SCAN": 0.18}], "agreement": {"margin": 0.05, "all methods": {"on_each_member's_sign": {"agree": 2, "disagree": 0}, "on_each_pair's_order": {"agree": 0, "disagree": 0, "too_close_to_tell": 1}}, "HISS against HSE06": {"on_each_member's_sign": {"agree": 2, "disagree": 0}, "on_each_pair's_order": {"agree": 0, "disagree": 0, "too_close_to_tell": 1}, "mean_difference": 0.0, "mean_absolute_difference_as_percent_of_the_mean_size": 19.4, "mean_absolute_difference_in_changes_between_members_as_percent_of_their_mean_size": null}, "r²SCAN against HSE06": {"on_each_member's_sign": {"agree": 2, "disagree": 0}, "on_each_pair's_order": {"agree": 0, "disagree": 0, "too_close_to_tell": 1}, "mean_difference": 0.02, "mean_absolute_difference_as_percent_of_the_mean_size": 12.9, "mean_absolute_difference_in_changes_between_members_as_percent_of_their_mean_size": null}}}, {"quantity": "the level +1/0 with the passivant, in eV over the valence edge of Ge", "methods_and_checks": ["Plane-wave PAW DFT, with waves that fade out about a cutoff of 510 eV and end at 561, the one k-point (¼, ¼, ¼) and 0.01 eV of Gaussian smearing. The meta-GGA r²SCAN and the screened hybrid HSE06 each relaxed all the atoms, at a fixed lattice. The learned potential PET-MAD proposed the forms. Each defect is in its lowest held charge, and a group such as OH is whole unless a note says otherwise. A layer's band edges are calculated apart, in the same functional on a k-mesh, and lined up by the potential at its inner atoms. They are the bulk material's, and lack a thin layer's confinement, though a monolayer's are those of the lone sheet. A crystal's have r²SCAN's shift from spin–orbit coupling, which nothing else has, and a glass's lie in the tails of its bands. Against 10 measured activation energies of H₂'s reaction with dangling bonds and of the H's loss, with zero-point terms, HSE06 was 0.35 eV off on average (16% of their size). That missed our marks, but beat predicting no change between like cases. The others' mean misses were: HISS 0.36 eV (17%), r²SCAN 0.39 eV (18%). At the Si and Ge of a channel, its barriers counted from H₂ in the gas were on average 0.33 eV too low (21%), and its energies to free an H atom 0.48 eV too high (18%). Some of the measured barriers count from H₂ dissolved in the oxide, which could move that first error by 0.1 eV (6%) either way. Those are all in Si, SiGe, SiC or SiO₂, and no other material's, passivant's or step's energy was checked. r²SCAN's anharmonic X–H stretches were on average 2.6% from 12 measured ones, some of them on free surfaces. That failed our check, as it did no better between like cases than predicting no change. Against 10 measured levels of dangling bonds at Si and SiC under SiO₂, HSE06 was 0.58 eV off on average (28% of the gap). That failed our check, as it did no better between like cases than predicting no change. On Si its +1/0 levels were on average 0.31 eV too low (28%), and its 0/−1 levels 0.13 eV too high (12%). On SiC those of a C adatom over a second-layer C, which may not be the measured centre, were 2.01 eV too high (62%). Against 46 measured levels of main-group defects in bulk crystals, placed in the middle of such stacks' channels, HSE06 gave a value for 43, and was 0.13 eV off on average (7% of the gap). That missed our marks, but beat predicting no change between like cases. Against 24 measured levels of transition metals placed likewise, HSE06 was 0.18 eV off on average (13% of the gap). That passed our check. Against 9 measured levels in insulators, which are less surely assigned, HSE06 gave a value for 7, and was 0.54 eV off on average (8% of the insulator's calculated gap), mostly too low. That missed our marks, but beat predicting no change between like cases. Against 36 measured valence offsets at insulators, HSE06 was 0.73 eV off on average (36% of their size), mostly too low. That missed our marks, but beat predicting no change between like cases. HSE06's isotropic hyperfine couplings were a median of 22% from 9 measured ones. That missed our marks, but beat predicting no change between like cases. For GeO₂ on Ge(001), the HSE06 barrier for holes from Ge into amorphous GeO₂, as a mean over its interfaces, is 0.64 eV (16%) under the median of 3 laboratories' measurements, which span 0.9 eV. "], "members": [{"member": "2 H", "note": "In HSE06 these two charges are never the lowest together. In HSE06's charge +2 the passivant has left the vacancy's neighbours, and bonds only to O172 and O183. That charge's energies and levels are those of the open vacancy with the passivant beside it. In HSE06's charge +1 the passivant has left the vacancy's neighbours, and bonds only to O172 and O183. That charge's energies and levels are those of the open vacancy with the passivant beside it.", "HSE06": -0.39, "HISS": -0.36, "TASK": -0.85, "r²SCAN": -0.58}, {"member": "H", "note": "In HSE06 these two charges are never the lowest together. In HSE06's charge +1 the passivant has left the vacancy's neighbours, and bonds only to O135. That charge's energies and levels are those of the open vacancy with the passivant beside it. In HSE06's charge 0 the passivant has left the defect's own atoms, and bonds to Ge93. In HSE06's charge −1 the passivant has left the defect's own atoms, and bonds to Ge93. With the passivant: In HSE06 these atoms have left their sites in the clean stack, by up to 1.6 Å: in charge 0 and −1, Ge97 and O145. The energies and levels of such a charge include that rearrangement."}]}]}